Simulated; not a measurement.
{"formula": "RbBi(SCN)4", "space_group": "P2_12_12", "property": "lattice thermal conductivity", "of": {"temperature_K": 600}, "method": {"name": "the phonons' Boltzmann equation with three-phonon, four-phonon and isotope scattering, and wave-like tunnelling between branches, on forces from r²SCAN", "program": "The DFT code, phono3py 4.13 and FourPhonon 1.3, with our own scripts for the force constants", "known_error": "In our tests near 300 K, some in PBEsol, crystals that were too anharmonic for this method or had imaginary modes came out at 0.3 to 4 times the measured value."}, "notes": ["An element's sites are numbered in the order in which the structure lists them.", "Wavevectors q are in the reciprocal axes of the conventional cell.", "The vibrations are calculated without spin–orbit coupling, which can shift them with such heavy atoms.", "The remaining notes are on the crystal's structure and ground state.", "Without spin–orbit coupling, the gap in r²SCAN of a compound of Pb, Bi or Po can be far wider than the real one, as it is in PbTe and Bi₂Te₃.", "With spin–orbit coupling a gap in r²SCAN is usually too narrow, so it needn't be nearer the real one than the gap without."], "caution": "Some of these results are doubtful; see the notes after them.", "values": {"conductivity_W_per_m_K": null}, "structure": {"cell": {"a": 7.886, "b": 11.153, "c": 6.583}, "sites": [["Rb", "2a", 0, 0, 0.1547], ["Bi", "2b", 0, 0.5, 0.5347], ["C", "4c", 0.0427, 0.3657, 0.9444], ["C", "4c", 0.196, 0.7562, 0.614], ["N", "4c", 0.1263, 0.4001, 0.8056], ["N", "4c", 0.2161, 0.6516, 0.598], ["S", "4c", 0.0744, 0.6796, 0.1275], ["S", "4c", 0.1645, 0.8987, 0.6387]], "relaxed_in": "r²SCAN", "starting_structure": "a measured one from the Crystallography Open Database"}, "ground_state": {"method": "r²SCAN", "program": "dft", "energy_above_hull_meV_per_atom": 250, "magnetic_order": "none"}, "notes_on_the_results": {"notes": ["The conductivity isn't settled, since at 600 K the calculated widths of its phonons are on average 39.4% of their frequencies, counting none as over 100%, and we trust this perturbation theory only up to 8%. Without four-phonon scattering, whose calculated rates are unsure once they are so high, the mean width would be 10.0%. The fitted force constants give no imaginary phonon.", "The solution itself came to 0.74 W/(m K), as a mean over directions. That and the figures below may be far off, and count as no values. In our tests, crystals that were too anharmonic mostly came out at 0.4 to 0.9 times their measured conductivities, but CuI at 4 times. The force constants were fitted to the forces in 70 randomly displaced supercells, with Born charges found by perturbation theory with r²SCAN.", "By direction, the solution came to 0.47 W/(m K) along a, 1.03 along b and 0.72 along c.", "The heat capacity is 1.74 MJ/(m³ K). In displacements as large as classical thermal motion's, the cubic forces are 23% of the harmonic ones. The strongest bonds set that figure, which says little of a loosely held atom. Over all the modes, most of which carry little heat, the phonons' widths are on average 39.4% of their frequencies, and would be 10.0% without four-phonon scattering. Four-phonon collisions make 49% of the scattering of those that carry the heat.", "Half of the heat is carried by phonons below 23 cm⁻¹, and nine tenths below 77, in a spectrum that reaches 2102 and whose widest gap runs from 852 to 2006. Half is carried by free paths of over 2.1 nm, in modes that hold 0.55% of the heat capacity. Half is carried by phonons that are faster than 1.4 km/s, and half by those that live longer than 1.2 ps. These medians follow whichever modes still carry the heat, so more scattering can raise them. Those figures are of the mean over directions. In the worst one, half of the heat is carried by modes that hold 0.14% of the heat capacity, and the carriers' velocities have a median component that way of 1.3 km/s, and their lifetimes a median of 1.6 ps. In the best, those are 0.34%, 1.2 km/s and 1.1 ps.", "By frequency, in steps of 20 cm⁻¹ from zero, the shares of the heat are 39, 41, 7, 3, 1, 2, 1, 0 and 0%, with 5% above 180. By branch, counted from the lowest at each wavevector, the first 6 carry 28, 29, 17, 5, 3 and 1%, and the other 78 together 17%.", "These are the 8 modes with the largest shares of the heat on this mesh of 175 wavevectors, each with its number of equivalent wavevectors, its frequency, speed and lifetime, and their joint share: branch 2 at q = (1/5, 0, 0), ×2, 16 cm⁻¹, 1.8 km/s, 4.5 ps, 4.2%; branch 3 at q = (0, 1/5, 0), ×2, 20 cm⁻¹, 2.9 km/s, 2.1 ps, 3.3%; branch 2 at q = (0, 1/5, 0), ×2, 11 cm⁻¹, 1.8 km/s, 5.5 ps, 3.2%; branch 2 at q = (1/5, 1/5, 1/7), ×8, 23 cm⁻¹, 1.7 km/s, 1.4 ps, 3.1%; branch 1 at q = (1/5, 1/5, 1/7), ×8, 17 cm⁻¹, 1.4 km/s, 2.1 ps, 3.1%; branch 3 at q = (0, 1/5, 1/7), ×4, 24 cm⁻¹, 2.5 km/s, 1.1 ps, 3.0%; branch 3 at q = (0, 0, 1/7), ×2, 19 cm⁻¹, 2.6 km/s, 1.8 ps, 3.0%; branch 2 at q = (0, 1/5, 1/7), ×4, 19 cm⁻¹, 2.0 km/s, 1.8 ps, 2.9%. The modes nearest Γ also stand for the longer waves that the mesh misses, so their shares, and those of the lowest frequencies, depend on the mesh. The four-phonon rates are sampled at random, so the lifetime and share of a mode that is scattered mostly that way can be far off.", "It would be 11% higher without four-phonon scattering, the same with one isotope of each element, and the same by relaxation times. Tunnelling between modes gives 92% of it, or 0.68 W/(m K), which is left out of the shares of the heat above. In grains of 100 nm, whose walls scatter every phonon, it is 0.74 W/(m K), or 100% as much. That includes 0.68 W/(m K) of tunnelling, which was calculated again with the walls' scattering added to the modes' widths. Of the heat in those grains, tunnelling aside, half is carried below 24 cm⁻¹ and nine tenths below 78, and the lowest three branches carry 73%. With tunnelling, the conductivity within such a grain is 0.47 W/(m K) along a, 1.03 along b and 0.72 along c. Tunnelling isn't calculated again for the mean values without four-phonon scattering and with one isotope of each element, but is held at 0.68 W/(m K).", "By the fitted force constants, the lowest optical mode at Γ is 31 cm⁻¹, moving the atoms mostly along c, with 49% of its kinetic energy on Bi, 26% on Rb and 13% on S; and the lowest mode of the waves that double the cell, at q = (0, 1/2, 0), is 18 cm⁻¹, moving the atoms mostly along c, with 43% of its kinetic energy on Bi, 21% on S (11% on S1 and 10% on S2), 18% on Rb and 10% on N. Under 40 cm⁻¹ the fit can be off by tens of cm⁻¹, and can hide a weak instability. A mode can be low because its atoms are heavy, so these shares needn't show which atom is held most loosely.", "At 600 K its phonons are strongly damped. Heat then also shifts their frequencies, which is left out, and can change the value by a third or more. The widths and the four-phonon share may be too high, and the conductivity too low, since the crystal has stiff bonds, with phonons up to 2102 cm⁻¹, and where such bonds swing, as in a molecular ion, this method can overstate four-phonon scattering.", "A separate calculation of its harmonic spectrum, by frozen waves, found no imaginary mode at its own wavevectors.", "The remaining notes are on the crystal's structure and ground state.", "The crystal's relaxation moved far from the starting structure."]}, "run_times": {"this_property": ["Drawing of randomly displaced supercells: 4 s on 4 vCPUs (AMD EPYC).", "r²SCAN single point, 74 runs: from 7 s (84 atoms, 4 k-points) to 81 s (140 atoms, 6 k-points) on 16 vCPUs, summing to 31 min.", "r²SCAN DFPT permittivity and Born charges with their ground state (28 atoms, 18 k-points, further k-points of its own for the field's response): 37 s on 16 vCPUs (Intel Xeon).", "phono3py and FourPhonon, phonon Boltzmann transport with three-phonon scattering and randomly sampled four-phonon processes, after a fit of force constants to given forces (28 atoms, 175 three-phonon q-points): 6.6 min on 16 vCPUs (AMD EPYC).", "Together these used 10 vCPU-hours."]}}